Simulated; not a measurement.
{"title": "HCl splitting its H–Cl bond, from starts over ZnF₂ and O, on fluorinated wurtzite ZnO(0001), with 5.6 bridging F per nm²", "sort": "a cation's further halogenation", "process": "chemical etching, by neutral molecules or atoms in a vacuum, with no ions, light or solvent", "equation": "*ZnF₂ + HCl(g) → *ZnF₂–Cl + H (on 1 F), where Cl109 is shared with Zn100", "notation": "A star marks an atom that is bound to the rest of the solid, a dot a dangling bond, and (g) one molecule or atom in the gas. A cation is written with every halogen that touches it, shared ones included, and without its other anions, so that isn't its valence.", "surface": "fluorinated wurtzite ZnO(0001), with 5.6 bridging F per nm².", "molecules": ["HCl, hydrogen chloride"], "series": [{"series": "A molecule parts over two of the surface's atoms (the proton's relay: none; the surface: fluorinated wurtzite ZnO(0001), with 5.6 bridging F per nm²; the site: 1; the cation's halogens: F₂; the atoms to which its halves are drawn: Zn and O)", "what_changes": "the etchant", "here": "HCl"}, {"series": "A molecule parts over two of the surface's atoms (the etchant: HCl; the proton's relay: none; the cation's halogens: F₂; the atoms to which its halves are drawn: a cation and O)", "what_changes": "the surface and its site", "here": "fluorinated wurtzite ZnO(0001), with 5.6 bridging F per nm²; site 1, Zn and O"}], "method": {"slab": "The slab was cut from the bulk crystal, with 4 bilayers, of which the lowest 2 are held. It has one F for every two top Zn, at places that were sought with the learned potential PET-MAD and ranked in r²SCAN+rVV10. Its back has H on half of the O, which fills its bands. For this record DFT relaxed all but the 54 held atoms of the slab's 108 (Zn₄₈H₆O₄₈F₆), in a periodic cell of 11.17 by 11.17 Å at 120° (1.08 nm²) that is 25 Å high. The cell's sides and the held atoms' places were set beforehand, with our DFT code, another plane-wave PAW code.", "dft": "Plane-wave PAW DFT in VASP 6.6.1, with a cutoff of 500 eV, the Γ point alone, Gaussian smearing of 0.01 eV and a dipole correction. Each gas is one molecule in a box, at the same cutoff. The PAW datasets are VASP's Cl_h, F_GW_new, H_GW, O_GW_new and Zn_GW, whose projectors are applied in real space on slabs. Structures were converged on r²SCAN+rVV10's own forces, to 0.03 eV/Å unless a doubt says otherwise, by our optimiser, in which a learned potential only chooses the next point. Each energy is then a single point from a fresh start, with its total moment held at a whole number. Where a closed shell on a slab had orbitals that polarise easily, or a narrow gap, a start with opposed moments was tried too, and a triplet if that won, if the gap was narrow or, in r²SCAN+rVV10, if one atom had filled and empty levels close together. A molecule with a small gap was tried at other total moments. Other methods began from r²SCAN+rVV10's moments, and on a slab kept an open shell's total. The lowest state is given, and that search can miss a lower one. The values in HSE06-D3(BJ), rev-vdW-DF2 and RPBE are such single points on r²SCAN+rVV10's structures, and not those methods' own minima or saddles. RPBE has no dispersion term, so can put a state that dispersion binds, as it does a large adsorbed molecule, far too high. Short launches in RPBE start each run, seed its spins, and print the charges of r²SCAN+rVV10's orbitals, which they then hold still. Their energies and forces, of which VASP can warn, aren't used. HSE06's exact exchange is on VASP's coarser grid (PRECFOCK = Fast), which by an estimate puts about 1% of such cases off by 0.02 to 0.05 eV, or over 10% of a small value.", "search": "Paths were searched with the potential PET-MAD (PET-MAD-S 1.6, learned from r²SCAN without spin), with D3(BJ) added. From 3 choices of reacting atoms it relaxed 80 poses with the bonds half made, tried to climb from 3 of them to saddles, and drove the bonds from 10 other starts, and found 10 paths, repeats included. One of the lowest paths was then tried in DFT. A lower path, or another reaction altogether, may exist. Any barrier between the gas and the path's start wasn't searched for in DFT. Beside those counts, a second search from 23 new starts, with another learned potential, offered DFT no further path.", "zero_point_terms": "They are harmonic, from the vibrations of 11 atoms at and around the reacting bonds, with all the others held. DFT's are from central differences of 0.03 Å, which soften the turning of an X–H, so that a free H₂'s or HF's reads up to about 200i cm⁻¹. "}, "known_errors": ["This sort of step hasn't been checked against measurements. Where 17 saddles from the same search were set against experiments, mostly for small molecules on silicon and metals, r²SCAN+rVV10's energy from the gas was off by 0.38 eV on average (70% of their mean size), and too low in 16. These checks, and any counts of repeated searches, are from calculations in our DFT code, another code. The quickest 26 of 28 steps that were searched afresh in both codes had the same sort of outcome, though in one a search found only a part of the path. Their r²SCAN+rVV10 barriers and other energies differed by a mean 0.018 eV (under 2%), and by at most 0.05 eV but for two reaction energies (0.13 and 0.28 eV), whose searches probably found different products. The other 2 weren't compared.", "In a random 44 steps with a whole barrier, a harder search from another seed moved that by a mean 0.04 eV (3%), and lowered no highest saddle by over 0.05 eV, but in two it found only a barrier 0.3 or 0.5 eV (5 or 48%) higher. Of eight with a partial or stray path, it lowered one by 1.05 eV (75% of those barriers' mean). Of 11 with no barrier, it gave a saddle in one. ", "Energies are electronic ones, extrapolated to no smearing, with no zero-point, thermal or entropy terms and no spin–orbit coupling. They hold for this slab and coverage, and the slab's size wasn't varied for this case."], "doubts": ["The slab is undoped, so the field of the crystal's spontaneous polarisation isn't screened by carriers.", "Some of these results are doubtful; see the notes after them."], "reacting_bonds": {"mechanism_searched": "The molecule's Cl goes to Zn. Its H is drawn towards O, but may end elsewhere.", "site_and_mechanism": "over two bonded atoms", "bonds_to_form": ["Zn91–Cl109"], "bonds_to_break": ["Cl109–H110"], "pairs_that_the_search_drew_together": ["O82–H110"], "bonds_free_to_break_or_stay": ["Zn91–O82"]}, "outcome": "No barrier was found along this path. DFT followed it downhill to the reacted state. It starts 0.25 eV below the reactants apart, with the gas's nearest atom 2.5 Å from one of the surface's. The reacting atom loses a halogen on the way, so the path doesn't end in the named product.", "values": [{"quantity": "barrier from the path's start to its end", "definition": "No saddle was found, in r²SCAN+rVV10. The other methods didn't test that.", "eV": {"r²SCAN+rVV10": 0.0}}, {"quantity": "reaction energy, with further reactions", "definition": "The energy of the path's end less that of the reactants apart. It's negative where the step releases energy. The product is the minimum in which this path ends, and may not be the lowest. It isn't that of the equation as written, since other bonds have changed too (in the path's end, Zn91–F105 parted).", "eV": {"r²SCAN+rVV10": -1.2, "HSE06-D3(BJ)": -1.21, "rev-vdW-DF2": -1.03, "RPBE": -0.53}, "agreement": "The slab's 3 methods with dispersion agree on the sign, and span 0.18 eV, or 15% of r²SCAN+rVV10's value. RPBE, without dispersion, has the same sign as r²SCAN+rVV10.", "zero_point_term_to_add_eV": {"r²SCAN+rVV10": 0.11}}], "states": {"about": "All of these are r²SCAN+rVV10's, unless a key names another method. An atom's number is its place in the cell, and a bonded neighbour is any atom within about 1.3 times the sum of the covalent radii, which at a saddle can be a mere contact. Energies count from the surface before the step, with any arriving gas far away. Stiff vibrations are the harmonic ones above 1300 cm⁻¹, of the atoms around the reacting bonds alone. A slab's gap and edges are those of the whole thin slab at its k-points, surface states and underside included, so they aren't the material's own. Where a molecule has no bound empty level, its LUMO is a state of its box. The dipole is the whole cell's, and is positive where its positive end is on top. Bader's charges are from VASP's smooth valence density, in basins that critic2 found, and in tests lay up to 0.23 e from those of our DFT code (about 6% of Si's, and 10% of H's). ", "in_order": [{"state": "the surface before the step", "is": "a minimum", "lengths_Å": {"Zn91–O82": 2.04}, "bonded_neighbours_Å": {"O82": "Zn100 1.94, Zn70 2.01, Zn91 2.04, Zn94 2.04", "Zn91": "O87 1.98, O82 2.04, O79 2.04, F105 2.18, F108 2.19"}, "bader_charges_e": {"O82": -1.24, "Zn91": 1.36}, "gap_eV": {"r²SCAN+rVV10": 1.59, "HSE06-D3(BJ)": 2.91}, "band_edges_from_the_vacuum_eV": {"r²SCAN+rVV10": {"highest_filled": -6.82, "lowest_empty": -5.23}, "HSE06-D3(BJ)": {"highest_filled": -7.64, "lowest_empty": -4.73}}, "dipole_e_Å": -1.21}, {"state": "the arriving gas", "is": "a molecule of HCl", "lengths_Å": {"Cl109–H110": 1.28}, "stiff_vibrations_per_cm": [2979], "bonded_neighbours_Å": {"Cl109": "H110 1.28", "H110": "Cl109 1.28"}, "bader_charges_e": {"Cl109": -0.3, "H110": 0.3}, "homo_lumo_gap_eV": {"r²SCAN+rVV10": 7.79, "HSE06-D3(BJ)": 8.3}}, {"state": "the path's start", "is": "no minimum, but the point from which DFT's free relaxation began, as the potential's search placed it", "energy_eV": -0.25, "lengths_Å": {"Zn91–Cl109": 4.11, "Cl109–H110": 1.28, "O82–H110": 3.79, "Zn91–O82": 2.04}}, {"state": "the path's end", "is": "a minimum", "energy_eV": -1.2, "lengths_Å": {"Zn91–Cl109": 2.43, "Cl109–H110": 1.9, "O82–H110": 2.69, "Zn91–O82": 2.07}, "stiff_vibrations_per_cm": [2991], "bonded_neighbours_Å": {"O82": "Zn70 1.95, Zn94 2.01, Zn100 2.02, Zn91 2.07", "Zn91": "O79 1.99, O87 2.00, O82 2.07, F108 2.24, Cl109 2.43", "Cl109": "Zn91 2.43, Zn100 2.57", "H110": "F105 0.97"}, "bader_charges_e": {"O82": -1.25, "Zn91": 1.3, "Cl109": -0.63, "H110": 0.74, "sum over the atoms from the gas": 0.11}, "gap_eV": {"r²SCAN+rVV10": 1.62, "HSE06-D3(BJ)": 2.94}, "dipole_e_Å": -1.29, "other_bonds_since_the_reactants": "Zn100–Cl109 and F105–H110 formed, and Zn91–F105 and Zn99–F105 parted"}]}, "structures": {"about": "Positions in Å of the reacting groups and the atoms that hold them, with the vacuum along +z. The minima and saddles are r²SCAN+rVV10's. The slab is periodic in its plane, so two bonded atoms may be printed a cell apart.", "the path's start": "Zn70 1.80 3.19 12.97; O79 1.83 -0.05 14.97; O82 1.83 3.19 14.98; O87 -1.02 1.58 14.63; Zn91 0.73 1.57 15.56; Zn94 0.72 4.80 15.56; Zn100 3.74 3.18 15.34; F105 -0.23 3.17 16.69; F108 -0.26 -0.03 16.65; Cl109 2.41 2.41 19.21; H110 1.27 2.68 18.69", "the path's end": "Zn70 1.78 3.20 12.94; O79 1.82 -0.17 14.88; O82 1.69 3.24 14.89; O87 -0.93 1.63 14.76; Zn91 0.90 1.46 15.57; Zn94 0.80 4.94 15.48; Zn100 3.62 3.12 15.49; F105 1.24 4.38 17.50; F108 -0.26 -0.12 16.66; Cl109 2.48 1.80 17.38; H110 1.66 3.51 17.57"}, "notes_on_the_results": {"doubts": ["By the path's end, Zn91–F105 parted too. The search didn't ask for that, and the energies include it."]}, "run_times": ["search for the step's paths with the learned potential PET-MAD and D3(BJ) (110 atoms): 433 s on 16 vCPUs (AMD EPYC).", "starts for a second search with the learned potential PET-MAD and D3(BJ) (110 atoms): 175 s on 8 vCPUs (AMD EPYC).", "searches for saddles and their ends with a learned potential, and not DFT (110 atoms): 157 s on one shared H100.", "r²SCAN+rVV10 relaxation in VASP, with the learned potential PET-MAD choosing the steps (108 atoms): 488 s on 32 vCPUs (AMD EPYC).", "r²SCAN+rVV10 single point in VASP, after a rough start in RPBE, 3 runs (108 to 110 atoms): 440 to 729 s each on 32 vCPUs (AMD EPYC, Intel Xeon).", "r²SCAN+rVV10 relaxation of a molecule in VASP, with the learned potential PET-MAD choosing the steps (2 atoms): 57 s on 8 vCPUs (AMD EPYC).", "r²SCAN+rVV10 single point of a molecule in VASP, after a rough start in RPBE (2 atoms): 91 s on 8 vCPUs (AMD EPYC).", "r²SCAN+rVV10 search for saddles and their ends in VASP, with the learned potential PET-MAD choosing the steps (110 atoms): 2,690 s on 32 vCPUs (Intel Xeon).", "search for the lowest product with the learned potential PET-MAD and D3(BJ) (110 atoms): 283 s on 16 vCPUs (AMD EPYC).", "rev-vdW-DF2 single point of a molecule in VASP, after a rough start in RPBE (2 atoms): 48 s on 8 vCPUs (AMD EPYC).", "RPBE single point of a molecule in VASP, after a rough start in RPBE (2 atoms): 26 s on 8 vCPUs (AMD EPYC).", "HSE06-D3(BJ) single point of a molecule in VASP, after a rough start in RPBE (2 atoms): 37 s on 8 vCPUs (AMD EPYC).", "rev-vdW-DF2 single point in VASP, after a rough start in RPBE, 2 runs (108 to 110 atoms): 469 to 725 s each on 16 vCPUs (AMD EPYC, Intel Xeon).", "RPBE single point in VASP, after a rough start in RPBE, 2 runs (108 to 110 atoms): 328 to 455 s each on 16 vCPUs (AMD EPYC, Intel Xeon).", "HSE06-D3(BJ) single point in VASP, after a rough start in RPBE, 2 runs (108 to 110 atoms): 826 to 1,046 s each on 32 vCPUs (AMD EPYC, Intel Xeon).", "r²SCAN+rVV10 force constants by finite differences in VASP, 2 runs (108 to 110 atoms): 8,849 to 10,326 s each on 32 vCPUs (AMD EPYC).", "r²SCAN+rVV10 force constants by finite differences in VASP (2 atoms): 359 s on 8 vCPUs (AMD EPYC)."]}